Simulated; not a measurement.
{"formula": "Ta4WMn", "space_group": "P4/mmm", "property": "plasma frequency and Fermi velocity", "method": {"name": "r²SCAN", "program": "The DFT code and BoltzTraP2 26.3.1", "known_error": "In our tests on 28 metals, its plasma frequencies missed the measured ones by 13% in the median and were mostly too high, most of all in the magnets Fe and FeSn, at 1.7 and 2.6 times the measured."}, "notes": ["BoltzTraP2 interpolated the bands from 507 irreducible k-points. The sums over the Fermi surface are at 300 K, without spin–orbit coupling. The plasma frequency is Drude's, unscreened. All electrons are taken to have one mean free path λ, which isn't calculated. Correlations that make electrons heavier are left out."], "values": {"plasma_frequency_eV": 5.91, "rms_fermi_velocity_1e5_m_per_s": 5.75, "resistivity_times_mean_free_path_1e-16_ohm_m2": 8.78, "lowest_plasma_frequency_eV": 4.35, "highest_plasma_frequency_eV": 6.55, "resistivity_times_mean_free_path_along_best_axis_1e-16_ohm_m2": 7.03, "resistivity_times_mean_free_path_along_worst_axis_1e-16_ohm_m2": 17.4}, "structure": {"cell": {"a": 3.166, "c": 9.799}, "sites": [["Ta", "2g", 0, 0, 0.3485], ["Ta", "2h", 0.5, 0.5, 0.1645], ["W", "1a", 0, 0, 0], ["Mn", "1d", 0.5, 0.5, 0.5]], "relaxed_in": "r²SCAN", "starting_structure": "a calculated one from the Alexandria database"}, "ground_state": {"method": "r²SCAN", "program": "dft", "energy_above_hull_meV_per_atom": 29, "magnetic_order": "none"}, "notes_on_the_results": {"notes": ["The plasma frequency is 6.55 eV in the ab plane and 4.35 along c, with a root mean square of 5.91. On their own k-mesh, these sums have 0.66 states per eV and atom at the Fermi level.", "The resistivity times λ is 7.03 × 10⁻¹⁶ Ω m² in the ab plane and 17.4 along c, with a harmonic mean of 8.78."]}, "run_times": {"this_property": ["r²SCAN single point with band energies, 4 runs (6 atoms, 486 k-points): from 14 s (bands at 84 k-points) to 27 s (bands at 320 k-points) on 4 vCPUs (AMD EPYC), summing to 83 s.", "r²SCAN single point with band energies (6 atoms, 486 k-points, bands at 507 k-points): 10 s on 16 vCPUs (AMD EPYC).", "BoltzTraP2, band interpolation and Boltzmann transport, 3 runs (6 atoms, 6 bands): from 7 s (84 irreducible k-points) to 8 s (507 irreducible k-points) on 4 vCPUs (Intel Xeon), summing to 23 s.", "Together these used 9.7 vCPU-minutes."]}}